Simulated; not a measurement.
{"formula": "MgCuH3", "space_group": "Ama2", "property": "refractive index and optical absorption", "method": {"name": "r²SCAN by independent particles, moved to HSE06's gap, without excitons, local fields, phonons or spin–orbit coupling", "program": "dft", "known_error": "In our tests on 54 crystals with direct gaps over 1.2 eV, it missed the refractive index measured below the gap by 3% on average, while Abbe numbers were about a quarter too high, and absorption near the edge was often only half the measured."}, "notes": ["The onsets share the error of HSE06's gap. In our tests on 80 compounds of Cu or Ag, HSE06 missed the measured gap by 0.35 eV on average, and was usually too narrow.", "Coordinates of k are in the reciprocal axes of the conventional cell.", "The remaining notes are on the crystal's structure and ground state.", "The gap in r²SCAN is typically 20 to 30% too narrow, by our tests."], "caution": "Some of these results are doubtful; see the notes after them.", "values": {"refractive_index_at_long_wavelengths": 2.25, "electronic_permittivity": 5.08, "refractive_index_at_589_nm": 2.39, "refractive_index_at_589_nm_by_polarisation": {"along a": 2.48, "along b": 2.41, "along c": 2.26}, "birefringence_at_long_wavelengths": 0.171, "birefringence_at_589_nm": 0.225, "abbe_number": null, "onset_of_direct_absorption_at_1_per_μm_eV": 3.52, "onset_above_band_gap_eV": 1.42, "onset_of_direct_absorption_at_10_per_μm_eV": 4.01, "direct_absorption_at_589_nm_per_μm": 0, "efficiency_of_an_ideal_solar_cell_0.5_μm_thick_by_direct_absorption_percent": 1.0}, "structure": {"cell": {"a": 5.386, "b": 8.061, "c": 4.413}, "sites": [["Mg", "4b", 0.25, 0.1926, 0], ["Cu", "4a", 0, 0, 0.4989], ["H", "4b", 0.25, 0.4908, 0.2299], ["H", "8c", 0.0067, 0.3351, 0.7956]], "relaxed_in": "r²SCAN", "starting_structure": "a calculated one from the Alexandria database"}, "ground_state": {"method": "r²SCAN", "program": "dft", "energy_above_hull_meV_per_atom": 53, "magnetic_order": "none"}, "notes_on_the_results": {"notes": ["Every transition is moved up by 0.86 eV, which makes the least direct gap 3.16 eV, as in HSE06. The band gap in HSE06 is 2.10 eV, and without phonons nothing is absorbed between the two.", "The transition across r²SCAN's least direct gap, at a point near k = (0.17, 0.5, 0.5), is weak: its Kane energy 2|p|²/m is 0.11 eV, as a mean over polarisations (0.17 along a, 0.05 along b and 0.10 along c). The first transition at that point whose mean Kane energy is 1 eV or more lies 0.92 eV higher.", "Direct absorption that is under 1 per μm, but can still matter in a thick piece, begins at the least direct gap of 3.16 eV.", "Some polarisation reaches 1 per μm at 3.32 eV, and at 3.72 eV all of them do, a spread of 0.39 eV. By axis, it is first reached at 3.32 eV along a, 3.72 eV along b and 3.69 eV along c.", "Up to 10 eV, the mean ε₂, smoothed by 0.1 eV, has peaks of 9.2 at 4.5 eV and 4.6 at 9.0 eV.", "The mean index rises by 0.1106 from 656 to 486 nm, for an Abbe number of 12.5, which doesn't count, since with phonons the crystal would absorb some of that light across its indirect gap.", "Sunlight (AM1.5G) offers 12.5 mA/cm² above the band gap of 2.10 eV, of which a film 500 nm thick on a mirror, with no reflection at its front, absorbs 0.7 by direct transitions. With only the radiative loss of a perfect absorber with that gap, a film's efficiency would be 1.0%. With so indirect a gap a real film also absorbs with a phonon's help, as silicon does, and could be far more efficient."]}, "run_times": {"this_property": ["HSE06 single point with band energies (10 atoms, 180 k-points, bands at 2 k-points): 27 s on 16 vCPUs (Intel Xeon).", "r²SCAN single point with independent-particle optics (10 atoms, 180 k-points, 90-point k-mesh for the optics, 57 bands, k·p interpolation between the k-points): 25 s on 4 vCPUs (Intel Xeon).", "r²SCAN single point with independent-particle optics (10 atoms, 180 k-points, 1 k-point for the optics, 14 empty bands): 10 s on 4 vCPUs (Intel Xeon).", "Together these used 9.5 vCPU-minutes."]}}